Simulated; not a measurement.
{"formula": "La3NiPt2Sn3", "space_group": "P-62m", "property": "optical response and colour of a metal", "method": {"name": "r²SCAN", "program": "dft", "known_error": "In our tests on 21 metals, its reflectance near 633 nm missed the measured one by 4 percentage points in the median, but by 19 to 28 in copper, TiN and AuAl₂, and in an earlier test by 38 in VN."}, "notes": ["The spectrum is that of independent particles, without local fields or spin–orbit coupling. The free electrons' damping isn't calculated, but taken as 0.1 eV. The transitions between bands are smeared by 0.1 eV, and their lifetimes, which would smooth peaks and dips, are left out.", "A reflectance is a flat surface's at normal incidence, and the colour is that of its mirror reflection in daylight. They and ε are means over polarisations. The film is free-standing and has that mean ε, and the sunlight is AM1.5G. The sphere is far smaller than the wavelength, and a value for a range is a mean over photon energy. The dip is the lowest clear local minimum from 390 to 750 nm, and its place is only rough.", "r²SCAN misplaces the f levels of La, so the transitions from or to them are unreliable.", "The lowest plasmon is taken as the first energy at which ε₁ rises through zero with an ε₂ under 2, or under 5 if that zero is sharp. The strongest peak of energy loss can lie far higher. Over 8 eV ε₁ often grazes zero, so the plasmon can be many eV wide, and another zero could have counted. Its energy hasn't been tested against measurement."], "values": {"unscreened_plasma_energy_of_free_electrons_eV": 2.43, "least_unscreened_plasma_energy_over_polarisations_eV": 2.05, "polarisation_of_plasmon_and_onset": "along c", "lowest_plasmon_eV": 13.49, "interband_onset_eV": null, "reflectance_percent": {"450 nm": 48, "550 nm": 48, "633 nm": 53, "650 nm": 53}, "permittivity_at_633_nm": {"ε1": 0.88, "ε2": 20}, "dip_in_reflectance": {"wavelength_nm": 510, "reflectance_percent": 45}, "interband_ε2": {"0.5 eV": 40, "0.75 eV": 43, "1 eV": 37, "1.25 eV": 26, "1.5 eV": 31, "2 eV": 19, "3 eV": 16, "5 eV": 8.7}, "colour_CIELAB": {"L*": 75, "a*": 5, "b*": 1, "C*": 5}, "sunlight_absorbed_by_an_opaque_piece_percent": 46, "daylight_through_a_10_nm_film_percent": 27, "width_of_hyperbolic_range_eV": 0.0, "absorption_of_a_small_sphere_in_water_um2_per_um3": {"400 to 700 nm": 13, "700 to 1350 nm": 4.6}, "mean_interband_ε2_from_800_to_2500_nm": 35}, "structure": {"cell": {"a": 7.695, "c": 4.105}, "sites": [["La", "3f", 0.414, 0, 0], ["Ni", "1a", 0, 0, 0], ["Pt", "2d", "1/3", "2/3", 0.5], ["Sn", "3g", 0.7629, 0, 0.5]], "relaxed_in": "r²SCAN", "starting_structure": "a calculated one from the Open Quantum Materials Database"}, "ground_state": {"method": "r²SCAN", "program": "dft", "energy_above_hull_meV_per_atom": 0, "magnetic_order": "none"}, "notes_on_the_results": {"notes": ["The free electrons' plasma energy is 2.43 eV (2.1 across c and 3.0 along c). The plasmon is given for light polarised along c, where the crystal conducts best. That polarisation's ε₁ first rises through zero at 0.39 eV, but with an ε₂ of 31 that is too damped to count as a plasmon. The lowest zero that is sharp, or has little loss, is the plasmon at 13.49 eV.", "Up to 8 eV, the mean ε₂ of the transitions between bands has a local peak of 49 at 0.8 eV. For light polarised along c, the ε₂ of the transitions between bands is already over 1 at 0.3 eV, the lowest energy that is looked at, so no onset is given. A clear window, in which it stays under 1 just above the plasmon, is looked for only where the plasmon lies under 5 eV.", "At 633 nm, by axis, ε is −1.5 + 21i across c and 5.7 + 17i along c. Depending on the polarisation, it reflects 56% across c and 47% along c, a contrast of 9 points.", "The absorption of a small sphere of it in water has no strong, clear peak between 0.5 and 5 eV, but rises to 59 μm² per μm³ by 5 eV. The sphere's plasmon needs ε₁ near −3.5 and a small ε₂.", "From 1.63 eV to 2.10 eV, ε₁ is negative for one polarisation and positive for another, and that is the widest of several such stretches. But to count as hyperbolic it has to be larger in size than ε₂ in both, and no such range is 0.05 eV wide. Within that stretch it comes nearest at 1.76 eV, where ε is −2.2 + 26i across c and 4.9 + 16i along c."]}, "run_times": {"this_property": ["r²SCAN single point with independent-particle optics (9 atoms, 396 k-points, 179 bands, k·p interpolation between the k-points): 2.6 min on 4 vCPUs (AMD EPYC)."]}}